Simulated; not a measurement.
{"property": "capture of carriers at a defect's level", "host": "diamond", "formula": "C", "space_group": "Fd-3m", "defect": "B on a site of C next to an interstitial C", "symbol": "B_C–C_i", "level": "(0/-1)", "method": "Every value is calculated by DFT, and not measured, in our plane-wave PAW DFT code. Each is under its method's name: the screened hybrid HSE06; DD-r²SCAN, which is r²SCAN with a share of 1/ε∞ = 0.173 of unscreened exact exchange; the middle-range hybrid HISS; or plain r²SCAN, whose gap is too narrow. The cell has 216 sites, on r²SCAN's lattice, with a shifted 2×2×2 k-mesh and smooth cutoffs centred on 390 eV (HSE06, DD-r²SCAN, HISS and r²SCAN). Each charge's start came from a search of many sites, shapes and spins in r²SCAN and HSE06, on an earlier build. HSE06 relaxed those starts. To find two states that a downhill path joins, one charge's structure is then given the other charge and relaxed. Each method relaxed both states at those spins, and followed each along the line through the minima, with closed shells kept unpolarised. Lower electronic states were searched for at both minima's structures, and not at the other points. The points take a looser SCF tolerance than the default, which moved a test's energy by under 0.2 meV. Where the carrier leaves its orbital on the defect, the difference of the two curves is extended as a straight line. Levels have Kumagai and Oba's correction (Phys. Rev. B 89, 195205), and count from that method's own band edges. Cross-sections follow Alkauskas, Yan and Van de Walle (Phys. Rev. B 90, 075202), on each method's anharmonic curves. All take HSE06's electron–phonon coupling with the bands within 26 meV of the edge, uncorrected for the cell's charge, and a point charge's Sommerfeld factor at HSE06's harmonic mean mass. That analysis is by our own code. There is no spin–orbit coupling, dispersion term, vibrational entropy or narrowing of the gap by vibrations.", "lab_check": {"result": "This kind missed most of the marks that were set before it was compared with measurements. Only its levels passed. The figures are HSE06's, mostly for Si, Ge and GaN, and no gate oxide or silicon nitride was checked.", "levels": "Passed in HSE06 and DD-r²SCAN, and missed in the other two. 55 of 57 were found, and missed by 0.13 eV on average (10% of the gap), and by up to 0.67. DD-r²SCAN's missed by 0.13, HISS's by 0.18 and r²SCAN's by 0.28. Differences within a host missed by 0.14 eV, which is 90% of their mean size, though those over 0.2 eV had the right sign in 93% of pairs. The only three in oxides (Ga₂O₃ and ZnO) were all about 0.4 eV too shallow (34 to 71% of their depth). HSE06's gaps of GaN and AlN are 8% too narrow, and the other hybrids' 5 to 16% too wide. Oxides' gaps may be further off.", "relaxation_energies": "Missed. 20 were too large by 0.17 eV on average (53% of the measured mean), as an offset and not a factor, and the other hybrids' were larger still. In GaN about 0.07 eV of that comes from how the measured ones are defined. Changes within a host were good to 28%, and those over 0.1 eV had the right sign in 96% of pairs. Ten phonon energies were 37% too low, largely as they leave out the ions beyond the cell.", "light": "Missed. All 16 energies were too low, by 0.45 eV on average (17%; DD-r²SCAN's missed by 12% and HISS's by 11%) and by up to 1.3 in ZnO, though changes over 0.2 eV within a host all had the right sign. Ten widths in GaN were within 11% on average, but their order was unreliable.", "cross_sections": "Missed badly. 30 of 44 got a value. The 16 that release under three times their relaxation energy were off by a median factor of 10, and by up to 10⁵. The other 14 were off by a median factor of about 6,000, and by up to 10¹⁰ or more, nearly all too low, as were all 7 at attractive centres.", "barriers": "Missed. The cross-sections' own had a value for only 11, which missed by 0.02 eV on average, or as much as their size. Of the 16 classical barriers on the curves, 8 were under 0.1 eV, and the rest were 0.12 to 2.3 eV. So a high barrier or a small cross-section here doesn't show that the real capture is slow."}, "known_error": "A random sample, of 69 levels of 25 defects, was repeated in HSE06 in a cell about twice as large, at one k-point. In gaps over 2 eV the levels moved by 0.3% of the gap on average, the relaxation energies by 1.5% of their mean and the barriers by 5% of theirs. In narrower gaps those were 1.3%, 7% and 27%, the last mostly in a few cases. Cross-sections typically moved under twofold, but at worst by over 10⁵ (in Ge). By the later, fuller set of those repeats, about one in nine distances between the minima, and one in seven Huang–Rhys factors, moved by 10% or more. Searching 26 crossings in all coordinates changed their barriers by about 20% of their mean, and lowered 5 by over 0.1 eV. In a small cell, VASP's HSE06 repeated 172 sums of the two relaxation energies to 0.3% of their mean in the wider gaps, and to 0.5% in the narrower. In one more it ended in another electronic state, and was 55% higher. A barrier that rests on an extended curve is rough. Searching 61 defects again, with three times the random moves, found a lower state at 7 of their 183 stable charges (4%).", "definitions": "Q is the mass-weighted distance along the straight line from the higher charge's minimum (x = 0) to the lower's (x = 1). A charge's relaxation energy is its energy at the other's structure above its own minimum. Its phonon energy is from the cell's curvature along Q about that minimum, and its Huang–Rhys factor counts the phonons in its relaxation. A barrier on the curves is the least classical energy at which the two states meet, with the carrier at its band's edge. Tunnelling or a crossing off the line can make a real activation energy far lower, and a repulsive centre's field adds to it. Marcus's is (released − λ)²/4λ, for the mean relaxation energy λ, where the two are within twofold. A capture is inverted if it releases more than the final charge's relaxation energy. Light's energies are vertical ones, between the level and that band's edge. They're given where they lie in the gap and both charges keep the carrier on the defect, and don't show that it glows. A width is at half height, for a Gaussian. It takes one vibration along the line for all those in the cell, and so is narrower than they would give wherever soft and stiff ones both take part. A cross-section is for direct capture by many phonons alone, into one final structure, and is the coefficient over √(3kT/m), with the density-of-states mass. It leaves out capture through excited or hydrogen-like states, other vibrations, Auger capture and light, so a real one can be far larger. The carrier is taken to be in its band, though many oxides trap holes by themselves. A host's atom between the sites, with an empty site beside it, has sometimes just swung aside by about 1 Å, with its bonds whole. A small v is a vacancy.", "notes_with_values_in_HSE06_unless_they_name_another_method": ["Some of these results are doubtful; see the notes after them."], "band_gap_eV": {"HSE06": 5.29, "DD-r²SCAN": 5.59, "HISS": 6.02, "r²SCAN": 4.36}, "level_above_valence_band_eV": {"HSE06": 3.06, "DD-r²SCAN": 3.06, "HISS": 3.32, "r²SCAN": 2.49}, "distance_between_the_minima_u½Å": {"HSE06": 1.13, "DD-r²SCAN": 1.08, "HISS": 1.15, "r²SCAN": 1.03}, "longest_move_of_an_atom_Å": {"HSE06": 0.17, "DD-r²SCAN": 0.17, "HISS": 0.17, "r²SCAN": 0.16}, "states": [{"charge": 0, "net_spin_μB": 1, "structure_in_HSE06": "One B lies on a 4-fold site of C, with 5 C at 1.54 to 1.89 Å. One C lies 0.71 Å from a 4-fold site of C, with 2 C at 1.25 to 1.35 Å and 1 B at 1.54 Å. Those two atoms are 1.54 Å apart. Of the host's other atoms, these have drawn apart: C–C from 1.54 to 2.33 Å.", "relaxation_energy_eV": {"HSE06": 0.37, "DD-r²SCAN": 0.37, "HISS": 0.41, "r²SCAN": 0.34}, "phonon_energy_meV": {"HSE06": 50, "DD-r²SCAN": 52, "HISS": 51, "r²SCAN": 51}, "Huang_Rhys_factor": {"HSE06": 7.4, "DD-r²SCAN": 7.2, "HISS": 8.0, "r²SCAN": 6.6}}, {"charge": -1, "net_spin_μB": 0, "structure_in_HSE06": "One B lies on a 4-fold site of C, with 4 C at 1.47 to 1.62 Å. One C lies 0.67 Å from a 4-fold site of C, with 2 C at 1.29 to 1.38 Å and 1 B at 1.47 Å. Those two atoms are 1.47 Å apart. Of the host's other atoms, these have drawn apart: C–C from 1.54 to 2.25 Å.", "relaxation_energy_eV": {"HSE06": 0.46, "DD-r²SCAN": 0.47, "HISS": 0.55, "r²SCAN": 0.41}, "phonon_energy_meV": {"HSE06": 66, "DD-r²SCAN": 68, "HISS": 70, "r²SCAN": 65}, "Huang_Rhys_factor": {"HSE06": 7.0, "DD-r²SCAN": 7.0, "HISS": 7.9, "r²SCAN": 6.2}}], "electron_capture": {"reaction": "B_C–C_i(0) + e⁻ → B_C–C_i(-1)", "centre": "neutral", "energy_released_eV": {"HSE06": 2.23, "DD-r²SCAN": 2.53, "HISS": 2.69, "r²SCAN": 1.87}, "barrier_on_the_curves_eV": {"HSE06": "not found, as the level stops moving", "DD-r²SCAN": "not found, as the level stops moving", "HISS": "not found, as the level stops moving", "r²SCAN": "not found, as the level stops moving"}, "Marcus's_barrier_eV": {"HSE06": 1.98, "DD-r²SCAN": "over 2.5", "HISS": "over 2.5", "r²SCAN": 1.51}, "emitted_light_eV": {"HSE06": 1.77, "DD-r²SCAN": 2.05, "HISS": 2.14, "r²SCAN": 1.46}, "its_width_at_0_K_eV": {"HSE06": 0.31, "DD-r²SCAN": 0.34, "HISS": 0.36, "r²SCAN": 0.31}, "absorbed_light_that_frees_the_carrier_eV": {"HSE06": 2.6, "DD-r²SCAN": 2.9, "HISS": 3.1, "r²SCAN": 2.21}, "no_cross_section": "The curves give none."}, "hole_capture": {"reaction": "B_C–C_i(-1) + h⁺ → B_C–C_i(0)", "centre": "attractive", "energy_released_eV": {"HSE06": 3.06, "DD-r²SCAN": 3.06, "HISS": 3.32, "r²SCAN": 2.49}, "barrier_rests_on_an_extended_curve_in": "HSE06, DD-r²SCAN, HISS and r²SCAN", "barrier_on_the_curves_eV": {"HSE06": "over 2.5", "DD-r²SCAN": "over 2.5", "HISS": "over 2.5", "r²SCAN": "over 2.5"}, "Marcus's_barrier_eV": {"HSE06": "over 2.5", "DD-r²SCAN": "over 2.5", "HISS": "over 2.5", "r²SCAN": "over 2.5"}, "emitted_light_eV": {"HSE06": 2.69, "DD-r²SCAN": 2.69, "HISS": 2.92, "r²SCAN": 2.15}, "its_width_at_0_K_eV": {"HSE06": 0.29, "DD-r²SCAN": 0.3, "HISS": 0.31, "r²SCAN": 0.29}, "absorbed_light_that_frees_the_carrier_eV": {"HSE06": 3.52, "DD-r²SCAN": 3.53, "HISS": 3.88, "r²SCAN": 2.9}, "doubts_on_the_cross_section": "In HSE06 the capture releases over three times its relaxation energy, where one vibration gives far too little, and other routes usually take over. An attractive centre often captures much faster through its hydrogen-like states.", "direct_multiphonon_cross_section_at_300_K_cm²": {"HSE06": "under 1e-24", "DD-r²SCAN": "under 1e-24", "HISS": "under 1e-24", "r²SCAN": "under 1e-24"}, "in_HSE06": {"coupling_eV_per_u½Å": 0.073, "coupling_taken_at": "B_C–C_i(0)", "Sommerfeld_factor_at_300_K": 16.0}}, "agreement_between_methods": {"the_level_lies": {"in the gap's upper half": "HSE06, DD-r²SCAN, HISS and r²SCAN"}, "the_electron's_capture_is": {"inverted": "HSE06, DD-r²SCAN, HISS and r²SCAN"}, "the_hole's_capture_is": {"inverted": "HSE06, DD-r²SCAN, HISS and r²SCAN"}, "range_of_λ_among_the_hybrids_as_percent_of_its_mean": 15}, "atoms_in_HSE06": {"orbital_that_takes_the_carrier": "By Löwdin's projections at x = 0.5 and one k-point, which can make like atoms differ, it has 50% on C2 (mostly p) and 11% on C1 (mostly p), and 2% on the half of the atoms that is furthest from the defect.", "bonds_and_near_distances_that_change_most_Å_from_0_to_-1": ["C2–B1 1.891 → 2.140", "C1–B1 1.542 → 1.475", "C1–C2 1.252 → 1.292", "C1–C3 1.351 → 1.381", "C7–C2 1.440 → 1.411", "C7–C8 1.533 → 1.504"], "columns": "atom | place at x = 0, in Å from the defect's middle | move to x = 1, in Å | moments at x = 0 and 1, in μB", "nearest_atoms": ["B1 | 0.56 -0.16 0.51 | 0.01 -0.10 0.01 | 0.04 0.00", "C1 | -0.56 0.16 -0.51 | 0.13 0.01 0.02 | 0.47 0.38", "C2 | -0.24 1.35 -0.31 | -0.10 0.10 -0.09 | 0.05 -0.38", "C3 | -1.39 -0.32 -1.46 | 0.04 0.03 0.05 | 0.05 0.01", "C4 | 1.45 -1.00 -0.47 | 0.03 -0.05 0.02 | 0.02 0.02", "C5 | -0.41 -1.01 1.40 | 0.02 -0.04 0.02 | 0.04 0.02", "C6 | 1.42 0.89 1.37 | -0.02 -0.04 -0.02 | 0.00 -0.02", "C7 | -1.24 1.90 0.57 | -0.05 0.03 -0.04 | 0.04 0.00", "C8 | -2.15 2.66 -0.41 | -0.04 0.03 0.00 | 0.00 -0.03"]}, "curves_in_HSE06": {"columns": "x | Q in u½Å | the cell's energy in eV above its own minimum, of B_C–C_i(0) | of B_C–C_i(-1). Brackets mark a point that the curve leaves out, as one charge's electrons are changing their state there or before it, and a dash one that wasn't obtained.", "points": ["-1.96 | -2.20 | 2.665 | –", "-1.56 | -1.76 | 1.461 | –", "-1.14 | -1.28 | 0.666 | (1.376)", "-0.62 | -0.70 | 0.167 | (0.914)", "0.00 | 0.00 | 0.000 | 0.460", "0.25 | 0.28 | 0.023 | 0.287", "0.50 | 0.56 | 0.091 | 0.140", "0.75 | 0.84 | 0.206 | 0.038", "1.00 | 1.13 | 0.373 | 0.000", "1.49 | 1.68 | (0.718) | 0.175", "1.89 | 2.13 | (1.242) | 0.622", "2.31 | 2.60 | (2.126) | 1.409", "2.75 | 3.09 | (3.426) | 2.598"]}, "host_crystal": {"primitive_cell_Å": ["0.0000 1.7799 -1.7799", "-1.7799 -1.7799 0.0000", "0.0000 1.7799 1.7799"], "supercell_matrix": [[-3, 0, 3], [-3, 0, -3], [-3, -6, -3]], "nearest_image_Å": 10.7, "means_over_directions_in_r²SCAN": {"optical_permittivity": 5.78, "static_permittivity": 5.78}, "masses_of_one_band_and_valley_in_HSE06": {"electron": {"density_of_states": 0.48, "harmonic_mean": 0.37}, "hole": {"density_of_states": 0.61, "harmonic_mean": 0.33}}}, "notes_on_the_results": {"notes_with_values_in_HSE06_unless_they_name_another_method": ["This B_C–C_i(-1) lies 0.67 eV above the lowest that was found at that charge, and so is metastable. The level between the two charges' lowest states is at 2.40 eV from the valence band's edge.", "B_C–C_i(-1) has opposed moments, and may be a broken-symmetry stand-in for its true spin state.", "In HSE06, DD-r²SCAN, HISS and r²SCAN the level stops moving along the line before it reaches the conduction band. An excited state, which an extended curve may follow, or other motions could still take it there, so this doesn't show that electrons are captured slowly.", "In HSE06, HISS and r²SCAN B_C–C_i(0) changes its electronic state on the way to the valence band, probably as its remaining electron hops to the carrier's atom. Its curve is extended from before that change."]}, "run_times": ["HSE06 relaxation and search for lower electronic states in our DFT code, 4 runs (217 atoms): 30 to 49 s each on one H100.", "HSE06 in our DFT code: both charges' relaxations, the points of both curves, and the searches for lower electronic states (217 atoms): 221 s on one H100.", "HSE06 relaxation of the perfect supercell, and band edges in the primitive cell, in our DFT code (216 atoms): 9 s on one H200.", "HSE06 electron–phonon couplings with the band edges in our DFT code (217 atoms): 125 s on one H100.", "DD-r²SCAN in our DFT code: both charges' relaxations, the points of both curves, and the searches for lower electronic states (217 atoms): 333 s on one H100.", "DD-r²SCAN relaxation of the perfect supercell, and band edges in the primitive cell, in our DFT code (216 atoms): 15 s on one H200.", "HISS in our DFT code: both charges' relaxations, the points of both curves, and the searches for lower electronic states (217 atoms): 272 s on one H100.", "HISS relaxation of the perfect supercell, and band edges in the primitive cell, in our DFT code (216 atoms): 27 s on one H200.", "r²SCAN in our DFT code: both charges' relaxations, the points of both curves, and the searches for lower electronic states (217 atoms): 1,295 s on 32 vCPUs (Intel Xeon 6975P-C).", "r²SCAN relaxation of the perfect supercell, and band edges in the primitive cell, in our DFT code (216 atoms): 27 s on 32 vCPUs (Intel Xeon)."]}